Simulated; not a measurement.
{"formula": "TiSe3", "space_group": "P2_1/m", "property": "lattice thermal conductivity", "of": {"temperature_K": 300}, "method": {"name": "the phonons' Boltzmann equation with three-phonon, four-phonon and isotope scattering, and wave-like tunnelling between branches, on forces from r²SCAN+rVV10", "program": "The DFT code, phono3py 4.13 and FourPhonon 1.3, with our own scripts for the force constants", "known_error": "In our test of r²SCAN+rVV10 near 300 K on 14 crystals of layers or chains, and none of molecules, it was typically a factor of 1.4 from the measured value, and mostly too high."}, "notes": ["The conductivity is a mean over directions, for the perfect lattice as it is at 0 K, whether or not that survives to this temperature.", "The force constants were fitted to the forces in 178 randomly displaced supercells, without the long-range forces of Born charges, for which the crystal's gap in r²SCAN+rVV10 is too narrow.", "Across weak bonds the value is the least sure: in three layered crystals, other random supercells moved it by 11 to 24%, and the ratio of the best direction to the worst by up to 37%.", "The strongest bonds set the cubic forces' share, which says little of a loosely held atom.", "The carriers' medians are weighted by the heat that each mode carries, and that of the free path needn't be the product of the other two. These medians follow whichever modes still carry the heat, so more scattering can raise them.", "The carriers' speed along a direction is only its part that way, and the figures that name no direction are of the mean.", "Branches are counted from the lowest at each wavevector.", "The phonons' mesh has 1,309 wavevectors, and a listed mode's share of the heat is that of all its equivalent wavevectors together. The modes nearest Γ also stand for the longer waves that the mesh misses, so their shares, and those of the lowest frequencies, depend on the mesh.", "Tunnelling between branches is in the conductivity, and is left out of the shares of the heat and of the medians.", "The grains' walls are taken to scatter every phonon. The values by axis within one grain have the bulk crystal's tunnelling.", "An element's sites are numbered in the order in which the structure lists them.", "Wavevectors q are in the reciprocal axes of the conventional cell."], "caution": "The crystal's structure or ground state is in some doubt; see the notes after the results.", "values": {"conductivity_W_per_m_K": 3.5, "conductivity_by_axis_W_per_m_K": {"a": 2.9, "b": 6.8, "c": 0.78}, "principal_conductivities_W_per_m_K": [0.76, 2.9, 6.8], "isotopically_pure_conductivity_W_per_m_K": 3.6, "conductivity_in_100_nm_grains_W_per_m_K": 2.7, "conductivity_by_axis_within_one_100_nm_grain_W_per_m_K": {"a": 2.3, "b": 5.3, "c": 0.46}, "frequency_below_which_heat_is_carried_in_100_nm_grains_cm-1": {"50%": 68, "90%": 116}, "percent_of_heat_by_the_lowest_three_branches_in_100_nm_grains": 57, "lattice_thermal_diffusivity_mm2_per_s": 2.0, "isochoric_heat_capacity_MJ_per_m3_K": 1.79, "heat_carriers": {"median_free_path_nm": 17, "median_speed_km_per_s": 2.2, "median_lifetime_ps": 7.0, "percent_of_heat_capacity_that_carries_half_the_heat": 2.5}, "heat_carriers_along_the_best_direction": {"median_speed_km_per_s": 2.1, "median_lifetime_ps": 5.9, "percent_of_heat_capacity_that_carries_half_the_heat": 2.2}, "heat_carriers_along_the_worst_direction": {"median_speed_km_per_s": 1.6, "median_lifetime_ps": 39, "percent_of_heat_capacity_that_carries_half_the_heat": 0.08}, "frequency_below_which_heat_is_carried_cm-1": {"50%": 54, "90%": 110}, "percent_of_heat_by_frequency_cm-1": {"0 to 20": 11, "20 to 40": 28, "40 to 60": 16, "60 to 80": 16, "80 to 100": 14, "100 to 120": 8, "120 to 140": 3, "over 140": 4}, "percent_of_heat_by_branch": {"1": 23, "2": 20, "3": 22, "4": 5, "5": 5, "6": 7, "7 to 24": 17}, "modes_that_carry_the_most_heat": [{"branch": 3, "at": "q = (0, 1/17, 1/7)", "equivalent_wavevectors": 4, "frequency_cm-1": 31, "speed_km_per_s": 4.7, "lifetime_ps": 30, "percent_of_heat": 2.3}, {"branch": 3, "at": "q = (0, 1/17, 0)", "equivalent_wavevectors": 2, "frequency_cm-1": 29, "speed_km_per_s": 5.1, "lifetime_ps": 41, "percent_of_heat": 2.2}, {"branch": 3, "at": "q = (1/11, 1/17, 0)", "equivalent_wavevectors": 4, "frequency_cm-1": 33, "speed_km_per_s": 4.3, "lifetime_ps": 26, "percent_of_heat": 1.7}, {"branch": 2, "at": "q = (0, 1/17, 0)", "equivalent_wavevectors": 2, "frequency_cm-1": 12, "speed_km_per_s": 2.2, "lifetime_ps": 160, "percent_of_heat": 1.6}, {"branch": 3, "at": "q = (1/11, 1/17, −1/7)", "equivalent_wavevectors": 4, "frequency_cm-1": 34, "speed_km_per_s": 4.1, "lifetime_ps": 22, "percent_of_heat": 1.3}, {"branch": 1, "at": "q = (0, 1/17, 1/7)", "equivalent_wavevectors": 4, "frequency_cm-1": 13, "speed_km_per_s": 2.0, "lifetime_ps": 83, "percent_of_heat": 1.2}, {"branch": 3, "at": "q = (0, 0, 1/7)", "equivalent_wavevectors": 2, "frequency_cm-1": 16, "speed_km_per_s": 3.0, "lifetime_ps": 66, "percent_of_heat": 1.1}, {"branch": 3, "at": "q = (1/11, 1/17, 1/7)", "equivalent_wavevectors": 4, "frequency_cm-1": 35, "speed_km_per_s": 4.0, "lifetime_ps": 22, "percent_of_heat": 1.1}], "heat_capacity_weighted_anharmonic_linewidth_percent_of_frequency": 3.4, "cubic_forces_at_classical_thermal_displacements_percent_of_harmonic": 19, "four_phonon_percent_of_heat_carrying_phonons_scattering": 13, "tunnelling_percent_of_conductivity": 3}, "structure": {"cell": {"a": 5.328, "b": 3.551, "c": 9.28, "beta": 97.81}, "sites": [["Ti", "2e", 0.2144, 0.25, 0.3443], ["Se", "2e", 0.0465, 0.25, 0.8203], ["Se", "2e", 0.6132, 0.25, 0.8277], ["Se", "2e", 0.7371, 0.25, 0.4504]], "relaxed_in": "r²SCAN+rVV10", "starting_structure": "a calculated one from the Alexandria database"}, "ground_state": {"method": "r²SCAN+rVV10", "program": "dft", "energy_above_hull_meV_per_atom": 11, "magnetic_order": "none"}, "notes_on_the_results": {"notes": ["The direction of the lowest principal value lies 1° from the normal to a and b.", "The conductivity would be 20% higher without four-phonon scattering, and 3% lower in the relaxation-time approximation.", "Our own correction for the longest sound waves, which phono3py's mesh samples poorly, gives 8% of the conductivity.", "Tunnelling isn't calculated again for the mean values without four-phonon scattering, with one isotope of each element and in grains, but is held at 0.12 W/(m K).", "By the fitted force constants, the lowest optical mode at Γ is 48 cm⁻¹, moving the atoms mostly along b, with 100% of its kinetic energy on Se (52% on Se2 and 48% on Se1); and the lowest mode of the waves that double the cell, at q = (0, 0, 1/2), is 14 cm⁻¹, moving the atoms mostly along a, with 83% of its kinetic energy on Se (29% on Se3 and 27% on Se1) and 17% on Ti. Under 40 cm⁻¹ the fit can be off by tens of cm⁻¹, and can hide a weak instability.", "A separate calculation of its harmonic spectrum, by frozen waves, found no imaginary mode at its own wavevectors.", "The remaining notes are on the crystal's structure and ground state.", "In r²SCAN+rVV10, a gap as narrow as this crystal's is often half the real one, or less."]}, "run_times": {"this_property": ["Drawing of randomly displaced supercells: 1 s on 4 vCPUs (Intel Xeon).", "r²SCAN+rVV10 single point, 182 runs: from 15 s (24 atoms, 36 k-points) to 60 s (40 atoms, 3×3×3 k-mesh) on 16 vCPUs (AMD EPYC), summing to 94 min.", "phono3py and FourPhonon, phonon Boltzmann transport with three-phonon scattering and randomly sampled four-phonon processes, after a fit of force constants to given forces (8 atoms, 1,309 three-phonon q-points): 3.9 min on 16 vCPUs (Intel Xeon).", "Together these used 26 vCPU-hours."]}}